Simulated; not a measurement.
{"formula": "CaMgPtGa", "space_group": "Amm2", "property": "optical response and colour of a metal", "method": {"name": "r²SCAN", "program": "dft", "known_error": "In our tests on 21 metals, its reflectance near 633 nm missed the measured one by 4 percentage points in the median, but by 19 to 28 in copper, TiN and AuAl₂, and in an earlier test by 38 in VN."}, "notes": ["The spectrum is that of independent particles, without local fields or spin–orbit coupling. The free electrons' damping isn't calculated, but taken as 0.1 eV. The transitions between bands are smeared by 0.1 eV, and their lifetimes, which would smooth peaks and dips, are left out.", "A reflectance is a flat surface's at normal incidence, and the colour is that of its mirror reflection in daylight. They and ε are means over polarisations. The film is free-standing and has that mean ε, and the sunlight is AM1.5G. The sphere is far smaller than the wavelength, and a value for a range is a mean over photon energy. The dip is the lowest clear local minimum from 390 to 750 nm, and its place is only rough.", "The lowest plasmon is taken as the first energy at which ε₁ rises through zero with an ε₂ under 2, or under 5 if that zero is sharp. The strongest peak of energy loss can lie far higher. Over 8 eV ε₁ often grazes zero, so the plasmon can be many eV wide, and another zero could have counted. Its energy hasn't been tested against measurement."], "structure": {"cell": {"a": 7.751, "b": 4.164, "c": 10.271}, "sites": [["Ca", "2a", 0, 0, 0], ["Ca", "2b", 0.5, 0, 0.1235], ["Mg", "4c", 0.1978, 0, 0.7183], ["Pt", "2a", 0, 0, 0.2882], ["Pt", "2b", 0.5, 0, 0.8477], ["Ga", "4c", 0.3039, 0, 0.4046]], "relaxed_in": "r²SCAN", "starting_structure": "a calculated one from the Open Quantum Materials Database"}, "values": {"unscreened_plasma_energy_of_free_electrons_eV": 4.06, "least_unscreened_plasma_energy_over_polarisations_eV": 3.15, "polarisation_of_plasmon_and_onset": "along b", "lowest_plasmon_eV": 11.89, "interband_onset_eV": null, "reflectance_percent": {"450 nm": 51, "550 nm": 49, "633 nm": 58, "650 nm": 59}, "permittivity_at_633_nm": {"ε1": -6.1, "ε2": 12}, "dip_in_reflectance": {"wavelength_nm": 520, "reflectance_percent": 47}, "interband_ε2": {"0.5 eV": 81, "0.75 eV": 75, "1 eV": 38, "1.25 eV": 25, "1.5 eV": 16, "2 eV": 12, "3 eV": 13, "5 eV": 3.7}, "plasmonic_quality_−ε1/ε2_at_633_nm": 0.49, "colour_CIELAB": {"L*": 76, "a*": 7, "b*": 0, "C*": 7}, "sunlight_absorbed_by_an_opaque_piece_percent": 37, "daylight_through_a_10_nm_film_percent": 37, "width_of_hyperbolic_range_eV": 0.0, "absorption_of_a_small_sphere_in_water_um2_per_um3": {"400 to 700 nm": 20, "700 to 1350 nm": 5.9}, "mean_interband_ε2_from_800_to_2500_nm": 46}, "ground_state": {"method": "r²SCAN", "program": "dft", "energy_above_hull_meV_per_atom": 24, "magnetic_order": "none"}, "notes_on_the_results": {"notes": ["The free electrons' plasma energy is 4.06 eV (3.7 along a, 5.1 along b and 3.1 along c). The plasmon is given for light polarised along b, where the crystal conducts best. With the transitions between bands, the lowest plasmon lies at 11.89 eV, where that polarisation's ε₁ rises through zero and ε₂, with the free electrons' part, is 0.93.", "Up to 8 eV, the mean ε₂ of the transitions between bands has local peaks of 88 at 0.6 eV and 13 at 2.8 eV. For light polarised along b, the ε₂ of the transitions between bands is already over 1 at 0.3 eV, the lowest energy that is looked at, so no onset is given. A clear window, in which it stays under 1 just above the plasmon, is looked for only where the plasmon lies under 5 eV.", "At 633 nm, by axis, ε is −10 + 8.0i along a, −8.4 + 21i along b and 0.19 + 8.3i along c. Depending on the polarisation, it reflects 71% along a, 63% along b and 39% along c, a contrast of 32 points.", "The absorption of a small sphere of it in water has no strong, clear peak between 0.5 and 5 eV, but rises to 117 μm² per μm³ by 5 eV. The sphere's plasmon needs ε₁ near −3.5 and a small ε₂.", "From 1.95 eV to 2.94 eV, ε₁ is negative for one polarisation and positive for another, and that is the widest of several such stretches. But to count as hyperbolic it has to be larger in size than ε₂ in both, and no such range is 0.05 eV wide. Within that stretch it comes nearest at 2.27 eV, where ε is −2.2 + 7.0i along a, −8.4 + 13i along b and 4.6 + 11i along c."]}, "run_times": {"this_property": ["r²SCAN single point with independent-particle optics (8 atoms, 432 k-points, 216-point k-mesh for the optics, 121 bands, k·p interpolation between the k-points): 2.4 min on 4 vCPUs (Intel Xeon)."]}}